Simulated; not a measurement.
{"formula": "LaAsO4", "space_group": "P2_1/c", "property": "large polarons", "method": {"name": "r²SCAN, by Fröhlich's model and Feynman's solution of it, from the band masses, the Born charges and the vibrations at Γ", "program": "dft", "known_error": "In our tests on six simple semiconductors and halides, the electrons' coupling lay within 20% of the value that follows from measurements in five (listed by Devreese, arXiv:cond-mat/0004497) and was half of it in CuCl (whose measured phonon we took from memory), and holes, edges of d or f bands and compounds of Pb, Bi or Po weren't tested."}, "notes": ["Spin–orbit coupling is left out. Where an edge is made of the levels of As, other than s levels, it can change that carrier's mass severalfold, and the other values change with the mass.", "Masses are in electron masses, at the polar phonons' energy from each band edge, and α is the Fröhlich coupling. The model leaves out short-range forces, which can trap a carrier whatever its α.", "Here k is in the reciprocal vectors of the cell that is given.", "The remaining notes are on the crystal's structure and ground state.", "The gap in r²SCAN is typically 20 to 30% too narrow, by our tests."], "values": {"electron_frohlich_coupling": 2.57, "electron_polaron_binding_meV": 138, "electron_polaron_mass_m_e": 0.98, "hole_frohlich_coupling": 6.23, "hole_polaron_binding_meV": null, "hole_polaron_mass_m_e": null, "mean_longitudinal_polar_phonon_meV": 52}, "structure": {"cell": {"a": 6.777, "b": 7.234, "c": 8.448, "beta": 126.32}, "sites": [["La", "4e", 0.1829, 0.1544, 0.2823], ["As", "4e", 0.3094, 0.6632, 0.1958], ["O", "4e", 0.1067, 0.6597, 0.6103], ["O", "4e", 0.1791, 0.0019, 0.7471], ["O", "4e", 0.3416, 0.6086, 0.0174], ["O", "4e", 0.3986, 0.2142, 0.1195]], "relaxed_in": "r²SCAN", "starting_structure": "a calculated one from the Materials Project"}, "ground_state": {"method": "r²SCAN", "program": "dft", "energy_above_hull_meV_per_atom": 0, "magnetic_order": "none"}, "notes_on_the_results": {"notes": ["ε∞ is 3.58 and ε₀ is 13.3, and 1/ε∞ − 1/ε₀, as a mean over directions, is 0.204. The longitudinal polar modes that screen most lie between 28 and 111 meV. One mean stands for them only roughly.", "Electrons, at Γ: the conductivity mass is 0.58, and α uses ⟨√m⟩² = 0.56. Summed over the polar modes, α is 2.57, and with a mean phonon of 52 meV the length √(ħ/2mω) is 11.5 Å. The polaron is bound by 138 meV, and its mass is 0.98.", "Holes, at the zone-boundary point k = (0.5, 0, 0): the conductivity mass is 3.4, and α uses ⟨√m⟩² = 3.3. Summed over the polar modes, α is 6.23, and with a mean phonon of 52 meV the length √(ħ/2mω) is 4.7 Å. The polaron is bound by 364 meV, and its mass is 37. With the band's anisotropy, the coupling adds to the polaron's mass, to first order, as α = 7.70 would in a round band. By direction and band, the masses run from about 1.3 to 6.4 or more, so one mass stands for them only roughly. The polaron's binding and mass count as no value, since so strongly coupled a carrier may well trap itself and hop, which a large polaron's model doesn't describe.", "Each band within 0.12 eV of an edge is calculated out to 0.4 Å⁻¹ from it, and interpolated smoothly between the calculated directions. The conductivity mass is from the carriers' mean squared speed in those bands, by Boltzmann's weights. Their kT is set to two fifths of the phonons' energy, so that a parabolic band's current would be carried at that energy.", "For the coupling and the range of masses, a band is taken as a parabola in each direction, which understates α and the polaron's mass where it flattens further out. Where it doesn't reach the phonons' energy, the parabola is fitted where it comes nearest to that, and is rough. In the coupling, a split-off band counts by its Boltzmann factor at 300 K, or is left out if it's over 0.04 eV away and flat in some direction. A polaron's mass is the conductivity mass times the factor that Feynman's whole solution gives for the ellipsoid that best fits its band."]}, "run_times": {"this_property": ["r²SCAN DFPT Γ-point phonons, permittivity and Born charges with their ground state (24 atoms, 36 k-points, further k-points of its own for the field's response): 68 s on 16 vCPUs (AMD EPYC).", "r²SCAN single point with band energies, 2 runs (24 atoms, 36 k-points, bands at 105 k-points): 17 to 18 s each on 16 vCPUs (AMD EPYC).", "Together these used 27 vCPU-minutes."]}}